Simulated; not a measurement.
{"formula": "Ge3N4", "space_group": "P6_3/m", "property": "a calculation that gave no result", "of": {"calculation": "a search for hops in a learned potential", "settings": {"ion": "N", "by": "interstitial"}}, "method": {"name": "a search for hops in a learned potential, for the crystal as relaxed in r²SCAN", "program": "UPET 0.3.1, and the DFT code"}, "notes": ["The remaining notes are on the crystal's structure and ground state.", "The gap in r²SCAN is typically 20 to 30% too narrow, by our tests."], "structure": {"cell": {"a": 8.044, "c": 3.08}, "sites": [["Ge", "6h", 0.1714, 0.4063, 0.25], ["N", "2c", "1/3", "2/3", 0.25], ["N", "6h", 0.3306, 0.3028, 0.25]], "relaxed_in": "r²SCAN", "starting_structure": "a calculated one from the Materials Project"}, "ground_state": {"method": "r²SCAN", "program": "dft", "energy_above_hull_meV_per_atom": 0, "magnetic_order": "none"}, "notes_on_the_results": {"notes": ["No barrier is given for interstitial N, since the search in the learned potential failed to reach the saddle of a hop that may decide the barrier, and a second search, in PET-OMat, gave no sound path either. So DFT had no sound path to calculate. The search ran in the learned potential PET-MAD, in a supercell of 84 atoms that repeats every 10.1 Å, with the crystal's lattice held. The interstitial and its saddles were then relaxed again in a cell of 168 atoms (13.9 Å), whose energies are given. The potential has no notion of charge. The interstitial can rest in several forms. Form A is at (0.19, 0.55, 0.25), with 1 Ge at 1.81 Å and 1 N at 1.22 Å. Form B, which is 0.15 eV higher, is at (0.23, 0.66, 0.10), with 1 Ge at 1.84 Å and 1 N at 1.24 Å. Form C, which is 0.13 eV higher, is at (0.00, 0.36, 0.01), with 1 Ge at 1.81 Å and 1 N at 1.25 Å. Form D, which is 0.13 eV higher, is at (0.59, 0.32, 0.11), with 1 Ge at 1.89 Å and 2 N at 1.36 to 1.54 Å. Energies are counted from the interstitial's lowest form. The interstitial's lowest hops are one from form C to form C, in which 2 atoms move together, by 0.90 and 0.90 Å, with its saddle at 0.19 eV (0.36 in the smaller cell); one from form D to form B, in which 2 atoms move together, by 1.24 and 0.96 Å, at 0.42 eV; another from form D to form B, in which 2 atoms move together, by 1.24 and 0.96 Å, at 0.43 eV; one from form B to form B, in which 2 atoms move together, by 0.96 and 0.96 Å, at 0.43 eV; one from form A to form B, in which 2 atoms move together, by 1.05 and 0.96 Å, at 0.44 eV. Of 40 candidate hops, 14 were followed to a saddle. As the potential relaxes them, without DFT, the hops that it followed to a saddle cross the crystal along c at 0.76 eV, which is at best an upper limit. That figure doesn't count as a value. Halfway along, and roughly relaxed by the potential in the smaller cell, 2 hops whose saddles weren't reached lie at 0.18 eV (though its saddle is probably over 0.23) and 0.38 eV. The search broke down there, so that is no result. Their bands had their highest images at 15.12 eV and 3.22 eV when given up, which is no result either. The search was then repeated with PET-OMat as the potential. As the potential relaxes them, without DFT, the hops that it followed to a saddle cross the crystal along c at 0.94 eV, which is at best an upper limit. That figure doesn't count as a value. Halfway along, and roughly relaxed by the potential in the smaller cell, one hop whose saddle wasn't reached lies at 0.19 eV. The search broke down there, so that is no result. Its band had its highest image at 20.21 eV when given up, which is no result either. Every barrier, place, length and energy here, but the perfect crystal's, comes from structures that the learned potential relaxed and DFT didn't. Fixed settings of the search for hops, unless a run says otherwise: BFGS relaxes the defect's forms to 0.015 eV/Å or for 150 steps, whichever comes first. Each hop is first relaxed halfway along, in up to 5 of the roomiest ways past the atoms in between. Only hops that may bear on a barrier, and a few more, get a band, by one of those ways. Another way gets one only if its middle lies below that band's top, so a lower way can be missed. A band starts with 5 to 9 images between its ends, and has springs of 1 eV/Å² and the improved tangent. FIRE moves it to 0.3 eV/Å or for 25 steps, and then, with its top image climbing and looser limits for the others, to 0.04 eV/Å or for 80 steps. A band that passes a resting place is split there. A top image that hasn't settled is then moved on its own, by BFGS. A hop is given up if its ends relax to other places, if over 0.12 eV/Å is left on its top image, or if an atom jumps over 2.2 Å between images. In a larger cell BFGS relaxes each form and saddle to 0.01 eV/Å or for 110 steps, with a saddle kept from moving along its band. Any band still running 120 minutes into the search is stopped, and so is any relaxation at 180 minutes. Within one search, any second potential only recalculates the energies, with no atom moved, and its figures aren't given here."]}, "run_times": {"this_calculation": ["The learned potential PET-MAD, relaxations and nudged elastic bands for an interstitial's hops, then single points of the smaller cell in PET-OMat (85 atoms, at least 14 paths, minima and saddles relaxed again with 169 atoms): 2.0 h on 16 vCPUs (AMD EPYC).", "The learned potential PET-OMat, relaxations and nudged elastic bands for an interstitial's hops, then single points of the smaller cell in PET-MAD (85 atoms, at least 16 paths, minima and saddles relaxed again with 169 atoms): 1.7 h on 16 vCPUs (AMD EPYC).", "Together these used 60 vCPU-hours."]}}